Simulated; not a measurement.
{"formula": "LaZn2", "space_group": "P6_3/mmc", "property": "electric field gradients and quadrupole couplings", "method": {"name": "r²SCAN", "program": "dft", "known_error": "In our tests on 74 crystals, 83 quadrupole couplings of various elements lay typically 10% from the measured ones, and within 25% four times in five, though small ones can be far off."}, "notes": ["The gradients are for atoms at rest. Vzz is the tensor's principal value of largest size. A coupling is the size of eQVzz/h, for the isotope's tabulated quadrupole moment Q (Stone, IAEA, INDC(NDS)-0833, 2021). A site's number counts its element's sites in the structure's order."], "caution": "Some of these results are doubtful; see the notes after them.", "structure": {"cell": {"a": 5.769, "c": 8.674}, "sites": [["La", "4f", "1/3", "2/3", 0.0524], ["Zn", "2a", 0, 0, 0], ["Zn", "6h", 0.8414, 0.6828, 0.25]], "relaxed_in": "r²SCAN", "starting_structure": "a calculated one from the Alexandria database"}, "values": {"sites": {"La": {"Vzz_1e21_V_per_m2": 5.44, "asymmetry": 0.0, "Vzz_axis": "along c (towards a neighbouring La)", "isotope": "139La", "quadrupole_coupling_size_MHz": 27.1, "highest_NQR_line_MHz": 5.8}, "Zn1": {"Vzz_1e21_V_per_m2": 1.08, "asymmetry": 0.0, "isotope": "67Zn", "quadrupole_coupling_size_MHz": 3.19, "highest_NQR_line_MHz": 0.957}, "Zn2": {"Vzz_1e21_V_per_m2": -2.06, "asymmetry": 0.89, "isotope": "67Zn", "quadrupole_coupling_size_MHz": 6.09, "highest_NQR_line_MHz": 1.64}}}, "ground_state": {"method": "r²SCAN", "program": "dft", "energy_above_hull_meV_per_atom": 50, "magnetic_order": "none"}, "notes_on_the_results": {"notes": ["At La, a coarser mesh of k-points changes the gradient by 6%.", "At Zn1 and Zn2, a coarser mesh of k-points may change the gradient by up to a quarter, or by 0.04 × 10²¹ V/m² where it is small.", "Where the asymmetry is near 1, Vzz's sign and axis say little.", "The remaining notes are on the crystal's structure and ground state.", "The crystal lies 50 meV per atom above another structure of this formula, one from the Materials Project in space group Imma."]}, "run_times": {"this_property": ["r²SCAN single point with electric field gradients (12 atoms, 968 k-points): 20 s on 16 vCPUs (Intel Xeon).", "r²SCAN single point with electric field gradients (12 atoms, 486 k-points): 31 s on 4 vCPUs (Intel Xeon).", "Together these used 7.4 vCPU-minutes."]}}